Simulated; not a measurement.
{"formula": "ScCuAu4Zn2", "space_group": "R-3m", "property": "Mössbauer parameters", "of": {"nucleus": "197Au"}, "method": {"name": "r²SCAN", "program": "dft", "known_error": "Those of linear gold(I) were 11 to 38% too small, and those of square-planar gold(III) up to 1.9 mm/s off, most of all where the measured one is near zero."}, "notes": ["Spin–orbit coupling is left out, which can move the gradients at and beside Au. In our tests it moved some heavy elements' by next to nothing, and Bi's in Bi₂Se₃ by over half.", "The line was fitted to shifts from −1.47 to +2.45 mm/s, so one outside that range may be further off."], "values": {"sites": {"Au1": {"isomer_shift_mm_per_s": null, "quadrupole_splitting_mm_per_s": 1.26, "Vzz_1e21_V_per_m2": 11.9, "asymmetry": 0, "Vzz_axis": "along c (along its bonds to Sc and Zn)"}, "Au2": {"isomer_shift_mm_per_s": null, "quadrupole_splitting_mm_per_s": -0.43, "Vzz_1e21_V_per_m2": -4.06, "asymmetry": 0, "Vzz_axis": "along c (along its bonds to Cu and Zn)"}}}, "structure": {"cell": {"a": 4.525, "c": 21.981}, "sites": [["Sc", "3a", 0, 0, 0], ["Cu", "3b", 0, 0, 0.5], ["Au", "6c", 0, 0, 0.1292], ["Au", "6c", 0, 0, 0.3834], ["Zn", "6c", 0, 0, 0.2529]], "relaxed_in": "r²SCAN", "starting_structure": "a calculated one from the Alexandria database"}, "ground_state": {"method": "r²SCAN", "program": "dft", "energy_above_hull_meV_per_atom": 69, "magnetic_order": "none"}, "notes_on_the_results": {"notes": ["The parameters are for atoms at rest. Velocities are for the γ ray of 77.3 keV. The splitting has the sign of eQVzz, for the ground level's tabulated quadrupole moment Q of +547 mb (Stone, IAEA, INDC(NDS)-0833, 2021). A site's number counts its element's sites in the structure's order.", "At Au1 the isomer shift comes out as +2.04 mm/s.", "At Au2 the isomer shift comes out as +4.44 mm/s.", "By Löwdin's projections in the DFT code, Au1's d orbitals hold 9.76 electrons, and dxy + dx²−y² − (dxz + dyz)/2 − dz² is +0.04, with z along the axis of Vzz; Au2's d orbitals hold 9.70 electrons, and dxy + dx²−y² − (dxz + dyz)/2 − dz² is −0.01, with z along the axis of Vzz. These counts move charge from anions to cations, so they compare only between sites with like neighbours, and to about 0.03 electron. A positive imbalance makes Vzz more positive, but uneven p orbitals, which aren't counted, often outweigh it.", "The isomer shift is against a source in Pt, from the density at the nucleus by a straight line that is fitted to the measured shifts of 12 sites. It misses those by nearly a fifth of their range, so the shift isn't given as a value."]}, "run_times": {"this_property": ["r²SCAN single point with electric field gradients (8 atoms, 2,916 k-points): 58 s on 4 vCPUs (Intel Xeon).", "r²SCAN single point with electric field gradients on a coarser k-mesh as a check (8 atoms, 1,372 k-points): 35 s on 4 vCPUs (Intel Xeon).", "r²SCAN single point (8 atoms, 864 k-points): 31 s on 4 vCPUs (AMD EPYC).", "Together these used 8.3 vCPU-minutes."]}}